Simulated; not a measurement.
{"material": "amorphous SiO₂/largely crystalline HfO₂ with an oxide layer of 50% Ga and 50% Ti", "family": "dipole layers between amorphous silica and largely crystalline hafnia", "design": {"dopant": "Ga", "codopant": "Ti", "share": 50}, "added_cations_1e14_per_cm2": {"Ga": 3.63, "Ti": 3.63}, "method": "Learned potentials made this structure. NEP89 quenched the two films, and PET-MAD relaxed them, and then, with every mass set to 25 u, melted the middle of the stack at 5000 K, held it at 3200 K for 4.5 ps, cooled it to 1400 K in 9 ps and then to 100 K, and relaxed it. r²SCAN at 500 eV (PAW, Γ point, dipole correction) then relaxed it for up to 12 steps, towards 0.12 eV/Å. Atoms tagged 0 stayed where the potentials put them, and those tagged 2 moved as one body. The undoped stacks' and crystalline oxides' values were calculated beforehand in the DFT code, with the same PAW files. A threshold shift is the vacuum step of a blank, which is the same stack with a layer of HfO₂, less this stack's.", "check_against_measurements": "This method missed its check: for six elements, differences between mean shifts were 0.32 V off, where 0.25 was allowed and predicting no change gives 0.44. That supports a large change's direction, and not its size. The other quantities are unchecked. No measured shift was compared for Ga. Measured with Ti alone, in other stacks: about +0.25 V for 1 nm of its oxide (Maeng et al., Applied Physics Letters 96, 082905, 2010).", "limits": "There is no silicon channel, gate metal or fixed charge, and the layer was put at the interface by hand. The potentials have no explicit long-range electrostatics. PET-MAD's energies favour large dipoles more than r²SCAN's do, so it probably exaggerates differences between layers. The slab's free faces can set its gap. The melt's height is fixed by an assumed volume for each oxide, which the added thickness mostly repeats.", "note": "This is one small glass. Its step scatters from glass to glass by 0.6 to 1.2 V, depending on the layer, so only the mean of many is a prediction. A state's shares are as the DFT code divides it among the atoms, and another division would give other shares.", "zero_of_the_shifts": "The blank only adds HfO₂ to HfO₂, which should shift nothing, yet its vacuum step lies 0.26 ± 0.05 V from that of the stack with no layer, for an unknown cause. So the zero of these shifts is unsure by about that much, and those from the blank were mostly more negative than the measured ones.", "threshold_shift_of_all_cells_V": {"mean": 0.102, "standard_error": 0.063, "cells": 127, "mean_from_the_stack_with_no_layer": 0.364}, "r2SCAN": {"vacuum_step_hafnia_less_silica_eV": -1.557, "slab_gap_eV": 3.101, "highest_filled_state_shares": {"O": 0.95, "Si": 0.0, "Hf": 0.05, "Ga": 0.0, "Ti": 0.0}, "lowest_empty_state_shares": {"O": 0.21, "Si": 0.0, "Hf": 0.04, "Ga": 0.0, "Ti": 0.74}, "threshold_shift_V": -0.123, "largest_force_left_eV_per_angstrom": 0.062, "dopants": {"Ga": {"effective_coordination_number": 4.11, "oxygen_bond_angstrom": 1.861, "share_of_its_oxygens_on_Si": 0.53, "share_of_its_oxygens_on_Hf": 0.53}, "Ti": {"effective_coordination_number": 5.18, "oxygen_bond_angstrom": 1.927, "share_of_its_oxygens_on_Si": 0.11, "share_of_its_oxygens_on_Hf": 0.89}}, "Si_O_Si_bridges": 41, "oxygens_on_one_Si": 14, "O_O_bonds": 0}, "structure_from_the_learned_potentials": {"cell_angstrom": [10.5, 10.5, 29.0], "elements": "O O Si O O Si O Si Si O O O Si O O O O O O O O O O Si O O O O O Si Si O Si Si O O O O Si O O O O Si Si O Si Si Si O O Si Si O Si O O O Si O O O Si O Si O O Si O O O Si O O Hf O O O Hf O Hf O O O O O O Hf O O Hf O O O O O Hf O Hf O Hf O Hf O Hf Hf O Hf Hf Hf O Hf O O Hf O O Hf O Hf O Hf O O O O O O O O Hf Hf O Hf O O O O Hf O Hf O O O Ga O O Ti O Ga O O O O Ti O Ga O O Ti O Ga O Ti O O", "tags": "1011100100000111101111000110011001011110001000101000001011010010000110101212212112111221121111211222112222122221212121221122122111121112222112121111111111111111111111", "positions_angstrom": [[5.317, 9.41, 11.536], [4.267, 9.809, 8.848], [4.111, 3.113, 12.869], [5.631, 5.339, 15.293], [0.749, 2.253, 11.317], [1.011, 0.326, 6.8], [6.202, 9.382, 6.927], [6.67, 10.32, 11.697], [4.406, 6.244, 7.269], [1.91, 1.123, 5.699], [3.037, 5.492, 7.66], [6.726, 3.792, 5.24], [10.164, 8.204, 6.688], [1.242, 6.714, 9.933], [7.909, 9.302, 11.341], [10.238, 7.773, 16.213], [6.499, 7.11, 11.123], [7.624, 4.59, 7.658], [2.15, 9.178, 10.459], [4.96, 9.21, 14.718], [3.871, 1.656, 13.552], [2.776, 1.222, 10.037], [8.337, 10.475, 7.918], [10.288, 6.881, 9.229], [7.386, 8.302, 8.966], [1.886, 3.761, 9.392], [6.648, 1.086, 10.645], [5.408, 3.419, 7.521], [9.9, 5.67, 8.223], [2.246, 7.59, 10.856], [5.074, 7.786, 11.53], [10.489, 1.35, 7.506], [3.357, 1.663, 6.226], [2.112, 2.622, 10.549], [8.288, 2.269, 6.586], [3.219, 3.291, 11.545], [10.365, 4.912, 12.259], [3.552, 4.357, 13.835], [7.769, 7.924, 10.477], [9.252, 4.658, 5.736], [2.946, 2.609, 7.507], [0.332, 9.541, 6.075], [3.84, 7.281, 10.6], [2.288, 4.052, 7.835], [7.985, 3.82, 6.267], [8.599, 2.178, 9.222], [7.528, 2.434, 10.394], [4.647, 9.438, 7.307], [2.772, 10.25, 9.39], [0.233, 6.815, 6.053], [1.908, 10.267, 8.025], [6.268, 4.406, 8.511], [8.918, 1.454, 7.824], [4.84, 5.424, 5.903], [9.161, 2.61, 15.444], [10.433, 8.205, 8.302], [1.872, 7.221, 12.408], [6.587, 3.692, 9.927], [7.622, 9.087, 7.581], [9.149, 7.082, 10.388], [4.16, 0.255, 6.453], [5.475, 5.844, 8.478], [4.028, 5.161, 15.168], [4.175, 7.852, 7.059], [10.364, 5.351, 6.691], [8.543, 8.26, 6.528], [1.026, 4.237, 6.834], [3.829, 8.1, 14.265], [0.622, 5.745, 17.917], [4.233, 2.712, 5.309], [6.833, 0.463, 13.167], [5.255, 3.833, 5.925], [10.212, 9.553, 18.215], [6.71, 0.772, 23.7], [7.212, 2.616, 19.637], [6.713, 4.271, 23.71], [1.458, 0.77, 23.701], [2.023, 1.652, 15.647], [2.754, 9.512, 23.332], [5.834, 2.549, 18.192], [4.022, 8.107, 18.659], [9.48, 2.52, 21.941], [5.538, 9.618, 18.292], [9.694, 3.89, 16.337], [8.308, 2.712, 11.848], [9.151, 7.772, 23.753], [6.758, 6.018, 21.748], [4.344, 4.213, 18.545], [5.265, 7.7, 16.882], [6.754, 9.522, 21.743], [1.748, 6.076, 19.69], [0.651, 0.821, 19.956], [7.867, 9.891, 17.469], [3.366, 6.133, 18.301], [6.759, 2.528, 21.746], [8.979, 2.462, 18.524], [1.637, 2.647, 19.664], [1.506, 6.016, 21.748], [2.756, 2.516, 23.334], [6.71, 7.773, 23.702], [1.425, 6.88, 16.511], [8.112, 7.93, 19.325], [8.006, 9.518, 23.327], [4.226, 9.514, 21.941], [0.092, 0.77, 22.227], [8.007, 2.518, 23.331], [9.408, 1.232, 16.284], [8.007, 6.018, 23.334], [2.755, 6.013, 23.336], [0.092, 7.768, 22.228], [3.9, 7.766, 23.759], [1.329, 3.459, 15.906], [3.904, 4.264, 23.76], [3.364, 2.295, 18.623], [5.341, 7.766, 22.231], [3.233, 10.175, 19.017], [4.229, 6.016, 21.948], [6.121, 9.458, 16.339], [1.458, 7.765, 23.704], [0.095, 4.269, 22.231], [4.716, 0.586, 16.503], [6.984, 9.53, 19.698], [9.151, 0.766, 23.752], [9.478, 9.52, 21.935], [5.595, 7.71, 20.05], [3.899, 0.76, 23.754], [1.509, 2.526, 21.747], [8.241, 4.487, 19.523], [0.346, 4.261, 20.066], [5.586, 0.831, 20.111], [3.376, 0.444, 14.977], [5.346, 4.268, 22.235], [3.33, 4.307, 16.391], [1.34, 9.346, 19.534], [7.537, 7.997, 15.885], [4.231, 2.518, 21.947], [1.505, 9.517, 21.744], [9.154, 4.267, 23.754], [5.34, 0.766, 22.228], [0.328, 7.66, 20.117], [7.095, 6.091, 19.565], [1.462, 4.268, 23.709], [8.128, 0.648, 19.711], [9.479, 6.019, 21.944], [10.125, 3.14, 12.4], [2.804, 7.811, 20.171], [5.676, 4.293, 20.136], [4.572, 0.924, 18.499], [3.4, 6.751, 15.192], [7.012, 2.276, 13.278], [8.187, 6.308, 17.535], [10.332, 2.72, 14.255], [1.008, 3.114, 17.823], [4.569, 7.379, 13.022], [8.887, 8.106, 17.356], [1.197, 5.417, 14.946], [9.81, 4.179, 18.315], [2.127, 8.34, 17.677], [2.891, 4.319, 19.958], [9.25, 0.64, 18.042], [5.68, 3.309, 12.671], [1.053, 5.812, 13.158], [5.91, 5.532, 18.002], [6.572, 6.406, 16.482], [7.691, 2.751, 14.859], [2.569, 9.111, 14.428]]}, "structure_after_r2SCAN": {"cell_angstrom": [10.5, 10.5, 29.0], "elements": "O O Si O O Si O Si Si O O O Si O O O O O O O O O O Si O O O O O Si Si O Si Si O O O O Si O O O O Si Si O Si Si Si O O Si Si O Si O O O Si O O O Si O Si O O Si O O O Si O O Hf O O O Hf O Hf O O O O O O Hf O O Hf O O O O O Hf O Hf O Hf O Hf O Hf Hf O Hf Hf Hf O Hf O O Hf O O Hf O Hf O Hf O O O O O O O O Hf Hf O Hf O O O O Hf O Hf O O O Ga O O Ti O Ga O O O O Ti O Ga O O Ti O Ga O Ti O O", "tags": "1011100100000111101111000110011001011110001000101000001011010010000110101212212112111221121111211222112222122221212121221122122111121112222112121111111111111111111111", "positions_angstrom": [[5.347, 9.464, 11.518], [4.267, 9.809, 8.848], [4.175, 3.229, 12.783], [5.68, 5.533, 15.134], [0.844, 2.298, 11.373], [1.011, 0.326, 6.8], [6.202, 9.382, 6.927], [6.704, 10.362, 11.711], [4.406, 6.244, 7.269], [1.91, 1.123, 5.699], [3.037, 5.492, 7.66], [6.726, 3.792, 5.24], [10.164, 8.204, 6.688], [1.262, 6.734, 9.902], [7.935, 9.34, 11.339], [10.293, 8.017, 16.009], [6.516, 7.15, 11.121], [7.624, 4.59, 7.658], [2.147, 9.229, 10.441], [4.971, 9.352, 14.583], [3.924, 1.752, 13.418], [2.812, 1.256, 10.022], [8.337, 10.475, 7.918], [10.288, 6.881, 9.229], [7.386, 8.302, 8.966], [1.86, 3.769, 9.377], [6.66, 1.129, 10.667], [5.408, 3.419, 7.521], [9.9, 5.67, 8.223], [2.26, 7.644, 10.802], [5.089, 7.842, 11.479], [10.489, 1.35, 7.506], [3.357, 1.663, 6.226], [2.164, 2.661, 10.537], [8.288, 2.269, 6.586], [3.308, 3.39, 11.442], [10.37, 5.005, 12.114], [3.596, 4.465, 13.744], [7.788, 7.958, 10.479], [9.252, 4.658, 5.736], [2.946, 2.609, 7.507], [0.332, 9.541, 6.075], [3.856, 7.341, 10.546], [2.288, 4.052, 7.835], [7.985, 3.82, 6.267], [8.599, 2.178, 9.222], [7.541, 2.465, 10.391], [4.647, 9.438, 7.307], [2.784, 10.286, 9.379], [0.233, 6.815, 6.053], [1.908, 10.267, 8.025], [6.268, 4.406, 8.511], [8.918, 1.454, 7.824], [4.84, 5.424, 5.903], [9.213, 2.816, 15.371], [10.433, 8.205, 8.302], [1.88, 7.318, 12.355], [6.595, 3.711, 9.927], [7.622, 9.087, 7.581], [9.165, 7.11, 10.394], [4.16, 0.255, 6.453], [5.475, 5.844, 8.478], [4.085, 5.316, 15.048], [4.175, 7.852, 7.059], [10.364, 5.351, 6.691], [8.543, 8.26, 6.528], [1.026, 4.237, 6.834], [3.844, 8.232, 14.173], [0.749, 5.962, 17.74], [4.233, 2.712, 5.309], [6.89, 0.524, 13.18], [5.255, 3.833, 5.925], [10.301, 9.752, 18.065], [6.837, 0.984, 23.538], [7.299, 2.832, 19.477], [6.84, 4.484, 23.548], [1.586, 0.982, 23.538], [2.085, 1.838, 15.506], [2.881, 9.724, 23.169], [5.934, 2.737, 18.023], [4.126, 8.327, 18.502], [9.607, 2.732, 21.779], [5.638, 9.845, 18.102], [9.728, 4.116, 16.231], [8.346, 2.76, 11.82], [9.278, 7.984, 23.59], [6.885, 6.23, 21.586], [4.439, 4.423, 18.392], [5.369, 7.897, 16.73], [6.882, 9.734, 21.581], [1.87, 6.29, 19.527], [0.746, 1.028, 19.803], [7.96, 10.123, 17.288], [3.524, 6.343, 18.203], [6.886, 2.74, 21.584], [9.059, 2.674, 18.398], [1.748, 2.848, 19.508], [1.634, 6.228, 21.586], [2.884, 2.728, 23.172], [6.838, 7.985, 23.539], [1.47, 7.121, 16.315], [8.202, 8.158, 19.146], [8.133, 9.73, 23.164], [4.354, 9.726, 21.779], [0.22, 0.982, 22.064], [8.134, 2.73, 23.168], [9.553, 1.449, 16.186], [8.134, 6.231, 23.171], [2.882, 6.226, 23.174], [0.219, 7.981, 22.065], [4.027, 7.978, 23.596], [1.389, 3.638, 15.781], [4.032, 4.476, 23.598], [3.46, 2.502, 18.468], [5.468, 7.978, 22.068], [3.316, 10.387, 18.819], [4.356, 6.228, 21.785], [6.21, 9.666, 16.142], [1.585, 7.978, 23.541], [0.222, 4.481, 22.069], [4.769, 0.783, 16.313], [7.069, 9.747, 19.53], [9.278, 0.978, 23.59], [9.605, 9.732, 21.773], [5.706, 7.934, 19.884], [4.026, 0.973, 23.592], [1.636, 2.738, 21.585], [8.342, 4.718, 19.354], [0.455, 4.473, 19.906], [5.676, 1.034, 19.944], [3.383, 0.581, 14.852], [5.473, 4.48, 22.072], [3.396, 4.487, 16.286], [1.44, 9.556, 19.367], [7.602, 8.214, 15.687], [4.358, 2.73, 21.785], [1.632, 9.729, 21.582], [9.281, 4.479, 23.592], [5.467, 0.978, 22.066], [0.443, 7.861, 19.946], [7.195, 6.313, 19.379], [1.589, 4.481, 23.547], [8.223, 0.851, 19.571], [9.606, 6.231, 21.782], [10.151, 3.236, 12.321], [2.91, 8.043, 20.015], [5.794, 4.502, 19.966], [4.675, 1.137, 18.303], [3.429, 6.892, 15.109], [7.052, 2.353, 13.253], [8.269, 6.553, 17.354], [10.366, 2.924, 14.173], [1.074, 3.299, 17.686], [4.574, 7.448, 12.967], [8.961, 8.344, 17.169], [1.219, 5.568, 14.822], [9.907, 4.384, 18.187], [2.221, 8.515, 17.513], [2.991, 4.517, 19.804], [9.345, 0.846, 17.925], [5.749, 3.414, 12.637], [1.017, 5.918, 13.046], [6.028, 5.705, 17.817], [6.654, 6.609, 16.301], [7.721, 2.877, 14.825], [2.567, 9.22, 14.343]]}, "run_times": ["melt and quench of 2 cells with the learned potential PET-MAD, 64 runs (166 atoms): 3,446 to 5,649 s each on 4 vCPUs (AMD EPYC).", "r²SCAN relaxation, 128 runs (166 atoms): 92 to 744 s each on 16 vCPUs (AMD EPYC, Intel Xeon).", "HSE06 single point, 4 runs (166 atoms): 446 to 1,304 s each on 16 vCPUs (AMD EPYC, Intel Xeon)."]}